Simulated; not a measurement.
{"defect": "a vacancy of As", "place": "9.1 Å into the In₀.₅Ga₀.₅As from interface 2, the lower (110) face of In₀.₅Ga₀.₅As under Al₂O₃", "stack": "Al₂O₃ on In₀.₅Ga₀.₅As(110)", "series": ["the As vacancy in a stack of Al₂O₃ on In₀.₅Ga₀.₅As(110), by its depth at interface 2, the lower (110) face of In₀.₅Ga₀.₅As under Al₂O₃"], "model": "The clean cell has 262 atoms and is 11.8 × 12.5 Å in the plane. It repeats 18 Å of In₀.₅Ga₀.₅As and 12 Å of amorphous Al₂O₃, with no vacuum. The cell is a periodic stack of 18 Å of In₀.₅Ga₀.₅As(110), at its own r²SCAN lattice in the plane, and 12 Å of amorphous Al₂O₃, of about 3.2 g/cm³. The alloy is ordered, with In and Ga in alternate (110) planes, and Ga in the outer ones. The channel's two faces have 8 Ga–O, 4 As–Al, 2 Ga–H and 2 As–H bonds. The film has just enough oxygen to close every shell. The learned potentials NEP89 and PET-MAD melted the film and cooled it over about 110 ps, with restraints that kept the faces' chosen bonds, the layers and a small dipole, and kept it from crystallising. It was chosen from several such quenches for a clean gap and a weak field in the channel, in r²SCAN. r²SCAN made and undid 12 defects in it, to let it settle, and relaxed its atoms and its period. A real interface has many local structures, and this is only one model. Its faces' As was allowed to bond to the film's metal but not to O, which sets a large dipole. Six As and two Ga atoms there are threefold. In HSE06 the film's bands, and probably its defects' levels with them, lie 1.5 eV lower against the channel than on a cation-terminated (001) face, and the barrier for electrons is 1.2 eV in place of 2.8. Measured barriers are nearer the latter.", "method": "Plane-wave PAW DFT in our DFT code, with waves that fade out about a cutoff of 510 eV and end at 561, the one k-point (¼, ¼, ¼) and 0.01 eV of Gaussian smearing. The meta-GGA r²SCAN and the screened hybrid HSE06 each relaxed all the atoms, at a fixed lattice. The learned potential PET-MAD, which knows no charge, relaxed 70 starts near this site and proposed 26 forms. Rough neutral single points, and then the relaxed states' orbitals, suggested which charges could be stable with the Fermi level between about -0.2 and 1.1 eV on HSE06's scale below. No charge past ±4 was tried, nor past ±2 in a cell that differs from the clean one only by an O atom or an added H. r²SCAN relaxed the likeliest forms, and some that were built by rule, with the charge +3, +2, +1, 0, −1, −2, −3 or −4. In each charge that it held, it also relaxed any new form among the lowest two that another learned potential found from those forms and 32 or more distortions. That search had two rounds, whose starts and forms are counted together, repeats included. The second had more and other distortions, and handed up to twice as many forms to r²SCAN. HSE06 relaxed the lowest of them and further starts, with the charge +3, +2, +1, 0, −1, −2, −3 or −4. Each charge's lowest state was then solved again, in every functional, with a free spin and a search for lower electronic states. A charge counts only if it stays at the defect. Its periodic images are removed by this study's own solution of Komsa and Pasquarello's model, with a Gaussian charge and a fitted dipole between layers of calculated permittivity, lined up at the far atoms. As a check, HSE06 relaxed each state again in a cell of twice the area, without that search. A layer's band edges are calculated apart, in the same functional on a k-mesh, and lined up by the potential at its inner atoms. They are the bulk material's, and lack a thin layer's confinement, though a monolayer's are those of the lone sheet. A crystal's have r²SCAN's shift from spin–orbit coupling, which nothing else has, and a glass's lie in the tails of its bands. No energy has vibrations or temperature.", "known_errors": "Against 10 measured levels of dangling bonds at Si and SiC under SiO₂, HSE06 was 0.58 eV off on average (28% of the gap). That failed our check, as it did no better between like cases than predicting no change. On Si its +1/0 levels were on average 0.31 eV too low (28%), and its 0/−1 levels 0.13 eV too high (12%). On SiC those of a C adatom over a second-layer C, which may not be the measured centre, were 2.01 eV too high (62%). Against 46 measured levels of main-group defects in bulk crystals, placed in the middle of such stacks' channels, HSE06 gave a value for 43, and was 0.13 eV off on average (7% of the gap). That missed our marks, but beat predicting no change between like cases. Against 24 measured levels of transition metals placed likewise, HSE06 was 0.18 eV off on average (13% of the gap). That passed our check. Against 9 measured levels in insulators, which are less surely assigned, HSE06 gave a value for 7, and was 0.54 eV off on average (8% of the insulator's calculated gap), mostly too low. That missed our marks, but beat predicting no change between like cases. Against 36 measured valence offsets at insulators, HSE06 was 0.73 eV off on average (36% of their size), mostly too low. That missed our marks, but beat predicting no change between like cases. HSE06's isotropic hyperfine couplings were a median of 22% from 9 measured ones. That missed our marks, but beat predicting no change between like cases. This stack's HSE06 barrier for holes from In₀.₅Ga₀.₅As into amorphous Al₂O₃, as a mean over its interfaces, is 1.04 eV (39%) over one laboratory's measurement. This stack's HSE06 barrier for electrons from the valence edge of In₀.₅Ga₀.₅As into amorphous Al₂O₃, as a mean over its interfaces, is 1.63 eV (48%) under the median of 2 laboratories' measurements. A 4×4 k-mesh moved r²SCAN's formation energies of seven defects by up to 0.03 eV (about 1%) in a stack on Si that is 12 Å wide, and a Si vacancy's by 0.18 eV (about 5%) in one of 11 Å. The search for forms had one round unless the method says two, and it can miss a lower one, above all in a glass. After one round, a harder search put some charge over 0.1 eV lower in r²SCAN in 18 of 70 random defects, by 0.55 eV on average (19% of those formation energies) and up to 1.3. After two, a third round did so in 8 of 50 others, by 0.47 eV on average (23% of those formation energies) and up to 1.0. A state with fewer than two unpaired electrons had our DFT code's light search for lower electronic states, and its standard one lowered none of 180 such states. In 139 defects, VASP's r²SCAN levels on the same structures differed by 0.02 eV on average (0.8% of the first layer's HSE06 gap).", "notes": ["In HSE06's charge −3 a neighbouring In has moved into the vacant site and left its own, which makes another defect. So a level between such a charge and another joins two different defects.", "At a level outside the gap of In₀.₅Ga₀.₅As, one of the two charges would in time give its carrier to those bands. It stays at the defect here, since this thin cell's gap is wider or its own atoms hold it."], "conventions": "Edges, levels and orbitals count from each functional's own valence edge of In₀.₅Ga₀.₅As, where that layer comes nearest to the defect. A formation energy has the Fermi level there, and exchanges atoms with grey As. A solid element has its r²SCAN structure, with rVV10 for As, a dense k-mesh, and no spin unless it's Cr, Mn, Fe, Co or Ni. Atoms keep their numbers in the clean stack. The near atoms' places count from the defect's centre, with z across the layers. Each is at its periodic image nearest that, so a bond may cross the cell's edge. An IAO charge is an atom's charge in our DFT code's intrinsic atomic orbitals. A distortion includes any shift of whole layers against each other, which so small a cell can exaggerate.", "the_site_in_the_clean_stack_in_HSE06": {"atoms": [{"atom": "As51", "bonds_angstrom": ["Ga 2.489", "Ga 2.490", "In 2.619", "In 2.622"], "bond_angles_degrees": [105.6, 108.4, 109.1, 109.8, 110.0, 113.6], "iao_charge": -0.17}], "distances_between_its_neighbours_angstrom": [4.15, 4.16, 4.17, 4.17, 4.18, 4.18]}, "band_edges_eV": {"HSE06": {"In₀.₅Ga₀.₅As": {"valence": 0.0, "conduction": 0.52}, "amorphous Al₂O₃": {"valence": -3.37, "conduction": 2.07}}, "HISS": {"In₀.₅Ga₀.₅As": {"valence": 0.0, "conduction": 0.84}, "amorphous Al₂O₃": {"valence": -3.93, "conduction": 2.58}}, "TASK": {"In₀.₅Ga₀.₅As": {"valence": 0.0, "conduction": 0.83}, "amorphous Al₂O₃": {"valence": -2.97, "conduction": 3.15}}, "r²SCAN": {"In₀.₅Ga₀.₅As": {"valence": 0.0, "conduction": 0.19}, "amorphous Al₂O₃": {"valence": -2.73, "conduction": 1.64}}, "G₀W₀ from HSE06, in the bulk crystal, on HSE06's scale, with no like correction to the defect's levels": {"known_error": "G₀W₀'s edges aren't shown to be better than the hybrids'. It has no vertex terms or vibrations, its gap of Si is 1.41 eV, or 26% over the 1.12 measured at room temperature, and a start from r²SCAN made seven crystals' gaps 6 to 15% narrower.", "In₀.₅Ga₀.₅As": {"valence": -0.53, "conduction": 0.14}}}, "lowest held charges as the Fermi level rises through the gap of In₀.₅Ga₀.₅As": {"HSE06": ["+1"], "HISS": ["+1"], "TASK": ["+1", "0", "−1"], "r²SCAN": ["+1"]}, "charge_transition_levels": [{"charges": "+3/+2", "eV": {"HSE06": 0.0, "HISS": 0.13, "TASK": -0.43}, "against In₀.₅Ga₀.₅As": {"in the gap": ["HSE06", "HISS"], "under the valence edge": ["TASK"]}, "in_HSE06": {"both_charges_can_be_the_lowest": false, "mass_weighted_distortion_angstrom_root_u": 10.1, "from the edges of In₀.₅Ga₀.₅As, eV": {"over_valence": 0.0, "under_conduction": 0.52}, "from the edges of amorphous Al₂O₃, eV": {"over_valence": 3.37, "under_conduction": 2.07}, "at the fixed atoms of charge +3": {"vertical_level_eV": 0.53, "relaxation_energy_eV": 0.53}, "eV in a cell of twice the area": 0.02}}, {"charges": "+3/+1", "eV": {"HSE06": -0.3, "HISS": -0.16, "TASK": -0.68, "r²SCAN": -0.53}, "against In₀.₅Ga₀.₅As": {"under the valence edge": ["HSE06", "HISS", "TASK", "r²SCAN"]}, "in_HSE06": {"both_charges_can_be_the_lowest": true, "mass_weighted_distortion_angstrom_root_u": 18.0, "note": "The two charges differ in their bonds, so the distortion and any relaxation energy include that rebonding, which may have a barrier.", "from the edges of In₀.₅Ga₀.₅As, eV": {"over_valence": -0.3, "under_conduction": 0.82}, "from the edges of amorphous Al₂O₃, eV": {"over_valence": 3.07, "under_conduction": 2.37}, "eV in a cell of twice the area": -0.28}}, {"charges": "+2/+1", "eV": {"HSE06": -0.59, "HISS": -0.45, "TASK": -0.93}, "against In₀.₅Ga₀.₅As": {"under the valence edge": ["HSE06", "HISS", "TASK"]}, "in_HSE06": {"both_charges_can_be_the_lowest": false, "mass_weighted_distortion_angstrom_root_u": 8.0, "note": "The two charges differ in their bonds, so the distortion and any relaxation energy include that rebonding, which may have a barrier.", "from the edges of In₀.₅Ga₀.₅As, eV": {"over_valence": -0.59, "under_conduction": 1.11}, "from the edges of amorphous Al₂O₃, eV": {"over_valence": 2.78, "under_conduction": 2.66}, "at the fixed atoms of charge +2": {"vertical_level_eV": 0.11, "relaxation_energy_eV": 0.7}, "eV in a cell of twice the area": -0.58}}, {"charges": "+1/0", "eV": {"HSE06": 0.8, "HISS": 0.97, "TASK": 0.66, "r²SCAN": 0.53}, "against In₀.₅Ga₀.₅As": {"over the conduction edge": ["HSE06", "HISS", "r²SCAN"], "in the gap": ["TASK"]}, "in_HSE06": {"both_charges_can_be_the_lowest": false, "mass_weighted_distortion_angstrom_root_u": 5.9, "from the edges of In₀.₅Ga₀.₅As, eV": {"over_valence": 0.8, "under_conduction": -0.28}, "from the edges of amorphous Al₂O₃, eV": {"over_valence": 4.17, "under_conduction": 1.27}, "at the fixed atoms of charge +1": {"vertical_level_eV": 1.21, "relaxation_energy_eV": 0.41}, "at the fixed atoms of charge 0": {"vertical_level_eV": 0.37, "relaxation_energy_eV": 0.43}, "eV in a cell of twice the area": 0.83}}, {"charges": "+1/−1", "eV": {"HSE06": 0.73, "HISS": 1.02, "TASK": 0.66, "r²SCAN": 0.5}, "against In₀.₅Ga₀.₅As": {"over the conduction edge": ["HSE06", "HISS", "r²SCAN"], "in the gap": ["TASK"]}, "in_HSE06": {"both_charges_can_be_the_lowest": true, "mass_weighted_distortion_angstrom_root_u": 21.4, "note": "The two charges differ in their bonds, so the distortion and any relaxation energy include that rebonding, which may have a barrier.", "from the edges of In₀.₅Ga₀.₅As, eV": {"over_valence": 0.73, "under_conduction": -0.21}, "from the edges of amorphous Al₂O₃, eV": {"over_valence": 4.1, "under_conduction": 1.33}, "eV in a cell of twice the area": 0.7}}, {"charges": "0/−1", "eV": {"HSE06": 0.67, "HISS": 1.06, "TASK": 0.67, "r²SCAN": 0.48}, "against In₀.₅Ga₀.₅As": {"over the conduction edge": ["HSE06", "HISS", "r²SCAN"], "in the gap": ["TASK"]}, "in_HSE06": {"both_charges_can_be_the_lowest": false, "mass_weighted_distortion_angstrom_root_u": 20.0, "note": "The two charges differ in their bonds, so the distortion and any relaxation energy include that rebonding, which may have a barrier.", "from the edges of In₀.₅Ga₀.₅As, eV": {"over_valence": 0.67, "under_conduction": -0.15}, "from the edges of amorphous Al₂O₃, eV": {"over_valence": 4.04, "under_conduction": 1.4}, "at the fixed atoms of charge 0": {"vertical_level_eV": 1.16, "relaxation_energy_eV": 0.49}}}, {"charges": "−1/−2", "eV": {"HSE06": 1.11, "HISS": 1.24, "TASK": 1.05, "r²SCAN": 0.83}, "against In₀.₅Ga₀.₅As": {"over the conduction edge": ["HSE06", "HISS", "TASK", "r²SCAN"]}, "in_HSE06": {"both_charges_can_be_the_lowest": false, "mass_weighted_distortion_angstrom_root_u": 15.5, "note": "The two charges differ in their bonds, so the distortion and any relaxation energy include that rebonding, which may have a barrier.", "from the edges of In₀.₅Ga₀.₅As, eV": {"over_valence": 1.11, "under_conduction": -0.59}, "from the edges of amorphous Al₂O₃, eV": {"over_valence": 4.48, "under_conduction": 0.95}, "eV in a cell of twice the area": 1.06}}, {"charges": "−1/−3", "eV": {"HSE06": 1.06, "HISS": 1.19, "TASK": 1.02, "r²SCAN": 0.8}, "against In₀.₅Ga₀.₅As": {"over the conduction edge": ["HSE06", "HISS", "TASK", "r²SCAN"]}, "in_HSE06": {"both_charges_can_be_the_lowest": true, "mass_weighted_distortion_angstrom_root_u": 19.8, "note": "The two charges differ in their bonds, so the distortion and any relaxation energy include that rebonding, which may have a barrier.", "from the edges of In₀.₅Ga₀.₅As, eV": {"over_valence": 1.06, "under_conduction": -0.54}, "from the edges of amorphous Al₂O₃, eV": {"over_valence": 4.43, "under_conduction": 1.01}, "eV in a cell of twice the area": 1.04}}, {"charges": "−2/−3", "eV": {"HSE06": 1.01, "HISS": 1.15, "TASK": 0.98, "r²SCAN": 0.78}, "against In₀.₅Ga₀.₅As": {"over the conduction edge": ["HSE06", "HISS", "TASK", "r²SCAN"]}, "in_HSE06": {"both_charges_can_be_the_lowest": false, "mass_weighted_distortion_angstrom_root_u": 5.4, "from the edges of In₀.₅Ga₀.₅As, eV": {"over_valence": 1.01, "under_conduction": -0.49}, "from the edges of amorphous Al₂O₃, eV": {"over_valence": 4.38, "under_conduction": 1.06}, "eV in a cell of twice the area": 1.02}}], "U = E(q+1) + E(q−1) − 2E(q), in eV, by q": {"+2": {"HSE06": -0.59, "HISS": -0.58, "TASK": -0.5}, "+1": {"HSE06": 1.39, "HISS": 1.42, "TASK": 1.58}, "0": {"HSE06": -0.12, "HISS": 0.09, "TASK": 0.01, "r²SCAN": -0.05}, "−1": {"HSE06": 0.44, "HISS": 0.17, "TASK": 0.39, "r²SCAN": 0.35}, "−2": {"HSE06": -0.1, "HISS": -0.08, "TASK": -0.07, "r²SCAN": -0.05}}, "charge_states": [{"charge": "+3", "formation_energy_eV": {"HSE06": 2.72, "HISS": 2.66, "r²SCAN": 3.39}, "in_HSE06": {"net_spin_moment_mu_B": 0, "atoms": [{"atom": "Ga50", "bonds_angstrom": {"As49": 2.405, "As62": 2.413, "As39": 2.419}, "bond_angles_degrees": [116.4, 118.9, 122.1], "iao_charge": 0.25, "iao_charge_in_the_clean_stack": 0.11}, {"atom": "Ga52", "bonds_angstrom": {"As64": 2.393, "As41": 2.397, "As54": 2.403}, "bond_angles_degrees": [118.2, 118.7, 120.3], "iao_charge": 0.24, "iao_charge_in_the_clean_stack": 0.1}, {"atom": "In40", "bonds_angstrom": {"As25": 2.554, "As45": 2.562, "As47": 2.564}, "bond_angles_degrees": [113.8, 120.3, 120.7], "iao_charge": 0.37, "iao_charge_in_the_clean_stack": 0.24}, {"atom": "In61", "bonds_angstrom": {"As68": 2.562, "As73": 2.565, "As70": 2.571}, "bond_angles_degrees": [114.1, 119.7, 120.6], "iao_charge": 0.38, "iao_charge_in_the_clean_stack": 0.24}], "distances_across_the_defect_angstrom": {"In40–In61": 5.01, "Ga50–In61": 5.06, "Ga52–In40": 5.08, "Ga50–In40": 5.13, "Ga52–In61": 5.13, "Ga50–Ga52": 5.19}, "largest_move_of_a_host_atom_angstrom": {"within 5 Å": 0.66, "beyond": 0.21}, "localised_orbitals": [{"eV": 0.52, "spin": "both", "filling": 0.0, "share_on_the_near_atoms": 0.7, "largest_shares": {"In61": 0.14, "In40": 0.13, "Ga50": 0.13, "Ga52": 0.12}}, {"eV": 1.23, "spin": "both", "filling": 0.0, "share_on_the_near_atoms": 0.46, "largest_shares": {"Ga50": 0.11, "Ga52": 0.08, "In61": 0.05, "In40": 0.04}}, {"eV": 1.34, "spin": "both", "filling": 0.0, "share_on_the_near_atoms": 0.39, "largest_shares": {"Ga52": 0.1, "In61": 0.07, "Ga8": 0.03, "As68": 0.02}}], "included_correction_for_periodic_images_eV": 0.49, "near_atoms_angstrom": {"Ga50": [1.73, 2.58, 0.06], "In40": [-1.87, -0.02, -2.5], "In61": [-1.87, 0.0, 2.5], "Ga52": [1.74, -2.61, -0.04], "As39": [2.79, 2.07, -2.06], "As64": [2.81, -2.08, 2.04], "As62": [2.78, 2.07, 2.17], "As41": [2.83, -2.1, -2.11], "As25": [0.11, -0.02, -4.13], "As73": [0.1, -0.04, 4.14], "As49": [-0.04, 4.2, 0.0], "As54": [-0.03, -4.23, -0.03], "As45": [-3.2, 2.13, -2.06], "As70": [-3.2, -2.16, 2.06], "As47": [-3.2, -2.17, -2.08], "As68": [-3.21, 2.15, 2.13], "Ga28": [1.38, 2.15, -4.12]}}, "change of HSE06's formation energy in a cell of twice the area, eV": -0.02}, {"charge": "+2", "formation_energy_eV": {"HSE06": 2.72, "HISS": 2.79}, "in_HSE06": {"net_spin_moment_mu_B": 1, "atoms": [{"atom": "Ga50", "bonds_angstrom": {"As49": 2.407, "As62": 2.416, "As39": 2.421}, "bond_angles_degrees": [116.4, 118.8, 120.6], "iao_charge": 0.23, "iao_charge_in_the_clean_stack": 0.11}, {"atom": "Ga52", "bonds_angstrom": {"As64": 2.396, "As41": 2.399, "As54": 2.404}, "bond_angles_degrees": [118.2, 118.3, 118.7], "iao_charge": 0.22, "iao_charge_in_the_clean_stack": 0.1}, {"atom": "In40", "bonds_angstrom": {"As45": 2.609, "As47": 2.611, "As25": 2.638}, "bond_angles_degrees": [107.0, 109.5, 109.8], "iao_charge": 0.21, "iao_charge_in_the_clean_stack": 0.24}, {"atom": "In61", "bonds_angstrom": {"As68": 2.606, "As70": 2.612, "As73": 2.642}, "bond_angles_degrees": [107.6, 110.3, 110.4], "iao_charge": 0.22, "iao_charge_in_the_clean_stack": 0.24}], "distances_across_the_defect_angstrom": {"In40–In61": 3.9, "Ga52–In40": 4.57, "Ga50–In61": 4.59, "Ga50–In40": 4.62, "Ga52–In61": 4.65, "Ga50–Ga52": 5.09}, "largest_move_of_a_host_atom_angstrom": {"within 5 Å": 0.58, "beyond": 0.18}, "hirshfeld_spins": {"In40": 0.25, "In61": 0.23, "Ga52": 0.04, "As70": 0.04}, "hyperfine_couplings_MHz": [{"atom": "In40", "isotope": "In-115", "isotropic": 448.4, "principal_values": [374.9, 377.0, 593.2]}, {"atom": "In61", "isotope": "In-115", "isotropic": 349.0, "principal_values": [281.3, 283.5, 482.2]}, {"atom": "Ga52", "isotope": "Ga-69", "isotropic": 25.4, "principal_values": [20.0, 20.3, 35.8]}, {"atom": "As45", "isotope": "As-75", "isotropic": 7.1, "principal_values": [-6.5, -5.0, 32.8]}], "localised_orbitals": [{"eV": -0.61, "spin": "up", "filling": 1.0, "share_on_the_near_atoms": 0.41, "largest_shares": {"As105": 0.14, "In40": 0.11, "In61": 0.08, "As93": 0.04}}, {"eV": 0.08, "spin": "down", "filling": 0.0, "share_on_the_near_atoms": 0.73, "largest_shares": {"In40": 0.2, "In61": 0.19, "Ga52": 0.05, "Ga50": 0.05}}, {"eV": 1.05, "spin": "up", "filling": 0.0, "share_on_the_near_atoms": 0.55, "largest_shares": {"Ga50": 0.12, "In40": 0.1, "In61": 0.07, "Ga52": 0.06}}, {"eV": 1.08, "spin": "up", "filling": 0.0, "share_on_the_near_atoms": 0.58, "largest_shares": {"In61": 0.14, "In40": 0.1, "Ga50": 0.07, "Ga52": 0.05}}], "included_correction_for_periodic_images_eV": 0.21, "near_atoms_angstrom": {"In40": [-1.62, -0.03, -1.92], "In61": [-1.64, 0.0, 1.97], "Ga50": [1.68, 2.53, 0.07], "Ga52": [1.68, -2.56, -0.02], "As25": [0.03, -0.02, -3.98], "As73": [0.05, -0.03, 4.0], "As39": [2.79, 2.06, -2.03], "As64": [2.81, -2.08, 2.04], "As62": [2.78, 2.07, 2.17], "As41": [2.82, -2.1, -2.09], "As49": [-0.05, 4.2, 0.01], "As54": [-0.04, -4.24, -0.02], "As45": [-3.16, 2.07, -2.03], "As70": [-3.18, -2.11, 2.04], "As47": [-3.17, -2.12, -2.05], "As68": [-3.18, 2.1, 2.1], "Ga28": [1.35, 2.1, -4.08]}}, "change of HSE06's formation energy in a cell of twice the area, eV": 0.0}, {"charge": "+1", "formation_energy_eV": {"HSE06": 2.13, "HISS": 2.34, "r²SCAN": 2.32}, "in_HSE06": {"net_spin_moment_mu_B": 0, "atoms": [{"atom": "Ga50", "bonds_angstrom": {"As49": 2.408, "As62": 2.417, "As39": 2.421}, "bond_angles_degrees": [116.6, 119.1, 119.8], "iao_charge": 0.23, "iao_charge_in_the_clean_stack": 0.11}, {"atom": "Ga52", "bonds_angstrom": {"As64": 2.396, "As41": 2.399, "As54": 2.404}, "bond_angles_degrees": [117.8, 118.2, 118.3], "iao_charge": 0.21, "iao_charge_in_the_clean_stack": 0.1}, {"atom": "In40", "bonds_angstrom": {"As45": 2.675, "As47": 2.676, "As25": 2.733, "In61": 3.051}, "bond_angles_degrees": [97.8, 98.7, 99.1, 100.6, 101.6, 149.4], "iao_charge": 0.12, "iao_charge_in_the_clean_stack": 0.24}, {"atom": "In61", "bonds_angstrom": {"As68": 2.674, "As70": 2.675, "As73": 2.735, "In40": 3.051}, "bond_angles_degrees": [98.6, 100.0, 100.2, 100.4, 101.8, 147.2], "iao_charge": 0.12, "iao_charge_in_the_clean_stack": 0.24}], "distances_across_the_defect_angstrom": {"In40–In61": 3.05, "Ga52–In40": 4.25, "Ga50–In61": 4.3, "Ga52–In61": 4.31, "Ga50–In40": 4.32, "Ga50–Ga52": 5.07}, "new_bonds_angstrom": {"In40–In61": 3.05}, "largest_move_of_a_host_atom_angstrom": {"within 5 Å": 0.62, "beyond": 0.22}, "localised_orbitals": [{"eV": 1.18, "spin": "both", "filling": 0.0, "share_on_the_near_atoms": 0.54, "largest_shares": {"Ga50": 0.17, "Ga52": 0.12, "Ga53": 0.04, "In40": 0.04}}, {"eV": 1.36, "spin": "both", "filling": 0.0, "share_on_the_near_atoms": 0.42, "largest_shares": {"In61": 0.11, "In40": 0.11, "As25": 0.04, "As73": 0.04}}], "included_correction_for_periodic_images_eV": 0.05, "near_atoms_angstrom": {"In40": [-1.44, -0.02, -1.49], "In61": [-1.46, 0.0, 1.56], "Ga52": [1.65, -2.53, -0.01], "Ga50": [1.66, 2.54, 0.07], "As25": [-0.03, -0.02, -3.83], "As73": [0.0, -0.02, 3.87], "As39": [2.78, 2.07, -2.02], "As64": [2.8, -2.07, 2.04], "As41": [2.81, -2.09, -2.07], "As62": [2.78, 2.07, 2.16], "As45": [-3.12, 2.0, -2.01], "As49": [-0.07, 4.21, 0.01], "As54": [-0.05, -4.23, -0.01], "As47": [-3.12, -2.03, -2.03], "As70": [-3.14, -2.03, 2.04], "As68": [-3.13, 2.02, 2.08], "Ga28": [1.32, 2.07, -4.04]}}, "change of HSE06's formation energy in a cell of twice the area, eV": 0.01}, {"charge": "0", "formation_energy_eV": {"HSE06": 2.92, "HISS": 3.31, "r²SCAN": 2.85}, "in_HSE06": {"net_spin_moment_mu_B": 1, "atoms": [{"atom": "Ga50", "bonds_angstrom": {"As49": 2.482, "As62": 2.504, "As39": 2.512}, "bond_angles_degrees": [106.1, 108.8, 108.8], "iao_charge": -0.01, "iao_charge_in_the_clean_stack": 0.11}, {"atom": "Ga52", "bonds_angstrom": {"As64": 2.401, "As54": 2.403, "As41": 2.403}, "bond_angles_degrees": [116.8, 117.9, 118.3], "iao_charge": 0.2, "iao_charge_in_the_clean_stack": 0.1}, {"atom": "In40", "bonds_angstrom": {"As45": 2.675, "As47": 2.685, "As25": 2.738, "In61": 3.013}, "bond_angles_degrees": [97.9, 98.6, 99.3, 100.8, 102.4, 148.5], "iao_charge": 0.13, "iao_charge_in_the_clean_stack": 0.24}, {"atom": "In61", "bonds_angstrom": {"As68": 2.681, "As70": 2.7, "As73": 2.746, "In40": 3.013}, "bond_angles_degrees": [97.4, 99.0, 99.8, 100.3, 102.1, 148.6], "iao_charge": 0.13, "iao_charge_in_the_clean_stack": 0.24}], "distances_across_the_defect_angstrom": {"In40–In61": 3.01, "Ga50–In61": 3.68, "Ga50–In40": 3.77, "Ga52–In40": 4.22, "Ga52–In61": 4.25, "Ga50–Ga52": 4.58}, "new_bonds_angstrom": {"In40–In61": 3.01}, "largest_move_of_a_host_atom_angstrom": {"within 5 Å": 0.61, "beyond": 0.24}, "hirshfeld_spins": {"Ga50": 0.34, "As62": 0.07, "As49": 0.06, "As39": 0.06}, "hyperfine_couplings_MHz": [{"atom": "Ga50", "isotope": "Ga-69", "isotropic": 2038.4, "principal_values": [1972.8, 1973.8, 2168.6]}, {"atom": "In40", "isotope": "In-115", "isotropic": 439.7, "principal_values": [422.5, 431.6, 465.1]}, {"atom": "In61", "isotope": "In-115", "isotropic": 218.3, "principal_values": [202.4, 211.4, 241.3]}, {"atom": "As49", "isotope": "As-75", "isotropic": 172.0, "principal_values": [155.4, 161.1, 199.6]}], "localised_orbitals": [{"eV": 0.41, "spin": "up", "filling": 1.0, "share_on_the_near_atoms": 0.68, "largest_shares": {"Ga50": 0.28, "As62": 0.06, "In40": 0.06, "As39": 0.06}}, {"eV": 1.16, "spin": "down", "filling": 0.0, "share_on_the_near_atoms": 0.58, "largest_shares": {"Ga50": 0.21, "Ga52": 0.06, "In40": 0.04, "As62": 0.04}}, {"eV": 1.48, "spin": "up", "filling": 0.0, "share_on_the_near_atoms": 0.4, "largest_shares": {"In61": 0.1, "In40": 0.1, "As73": 0.04, "Ga8": 0.04}}, {"eV": 1.5, "spin": "down", "filling": 0.0, "share_on_the_near_atoms": 0.37, "largest_shares": {"In61": 0.1, "In40": 0.09, "Ga8": 0.05, "As73": 0.03}}], "included_correction_for_periodic_images_eV": 0.0, "near_atoms_angstrom": {"In40": [-1.46, 0.0, -1.49], "In61": [-1.44, 0.04, 1.52], "Ga50": [1.27, 2.07, 0.09], "Ga52": [1.62, -2.49, -0.01], "As25": [-0.04, -0.01, -3.83], "As73": [0.0, -0.01, 3.86], "As39": [2.73, 2.08, -1.96], "As64": [2.8, -2.06, 2.04], "As62": [2.73, 2.1, 2.12], "As41": [2.8, -2.08, -2.05], "As49": [-0.03, 4.18, 0.01], "As54": [-0.06, -4.21, -0.01], "As45": [-3.13, 2.02, -2.01], "As70": [-3.15, -1.99, 2.04], "As47": [-3.14, -2.02, -2.03], "As68": [-3.13, 2.05, 2.07], "Ga28": [1.35, 2.07, -4.0]}}, "change of HSE06's formation energy in a cell of twice the area, eV": 0.04, "higher_forms_without_the_electronic_search": {"r²SCAN": [{"eV_higher": 0.06, "net_spin_moment_mu_B": 1, "new_bonds_angstrom": {"In40–In61": 3.01}}]}}, {"charge": "−1", "formation_energy_eV": {"HSE06": 3.6, "HISS": 4.38, "r²SCAN": 3.33}, "in_HSE06": {"net_spin_moment_mu_B": 0, "atoms": [{"atom": "Ga50", "bonds_angstrom": {"As49": 2.466, "As39": 2.503, "As62": 2.647, "In40": 2.925}, "bond_angles_degrees": [100.9, 101.2, 101.4, 102.8, 109.0, 139.6], "iao_charge": 0.0, "iao_charge_in_the_clean_stack": 0.11}, {"atom": "Ga52", "bonds_angstrom": {"As54": 2.461, "As64": 2.49, "As41": 2.622, "In61": 2.993}, "bond_angles_degrees": [99.6, 100.5, 101.4, 102.7, 110.5, 140.7], "iao_charge": 0.01, "iao_charge_in_the_clean_stack": 0.1}, {"atom": "In40", "bonds_angstrom": {"As45": 2.679, "As25": 2.682, "As47": 2.921, "Ga50": 2.925}, "bond_angles_degrees": [87.3, 93.2, 100.8, 104.4, 106.1, 157.3], "iao_charge": 0.16, "iao_charge_in_the_clean_stack": 0.24}, {"atom": "In61", "bonds_angstrom": {"As70": 2.681, "As73": 2.694, "As68": 2.887, "Ga52": 2.993}, "bond_angles_degrees": [88.7, 95.2, 98.3, 106.0, 106.1, 156.2], "iao_charge": 0.15, "iao_charge_in_the_clean_stack": 0.24}], "distances_across_the_defect_angstrom": {"Ga50–In40": 2.93, "Ga52–In61": 2.99, "In40–In61": 3.37, "Ga52–In40": 3.76, "Ga50–In61": 3.8, "Ga50–Ga52": 4.1}, "new_bonds_angstrom": {"In40–Ga50": 2.93, "Ga52–In61": 2.99, "H110–Al204": 1.89}, "largest_move_of_a_host_atom_angstrom": {"within 5 Å": 0.78, "beyond": 1.16}, "localised_orbitals": [{"eV": 0.12, "spin": "both", "filling": 1.0, "share_on_the_near_atoms": 0.65, "largest_shares": {"Ga50": 0.1, "Ga52": 0.07, "In61": 0.07, "In40": 0.06}}, {"eV": 1.35, "spin": "both", "filling": 0.0, "share_on_the_near_atoms": 0.5, "largest_shares": {"In40": 0.09, "Ga50": 0.07, "Ga52": 0.07, "In61": 0.07}}, {"eV": 1.58, "spin": "both", "filling": 0.0, "share_on_the_near_atoms": 0.46, "largest_shares": {"In61": 0.09, "Ga52": 0.07, "In40": 0.06, "Ga50": 0.04}}], "included_correction_for_periodic_images_eV": 0.03, "near_atoms_angstrom": {"In40": [-1.11, 0.4, -1.59], "In61": [-1.17, -0.49, 1.67], "Ga50": [0.97, 1.98, -0.26], "Ga52": [0.97, -2.08, 0.33], "As62": [2.48, 1.91, 1.91], "As41": [2.53, -2.01, -1.78], "As39": [2.71, 2.11, -2.06], "As47": [-3.0, -1.8, -1.95], "As68": [-3.02, 1.71, 2.01], "As25": [-0.01, 0.05, -4.01], "As64": [2.7, -2.19, 2.12], "As73": [0.01, -0.18, 4.07], "As49": [-0.1, 4.19, -0.03], "As54": [-0.1, -4.28, 0.02], "As45": [-3.16, 2.07, -2.02], "As70": [-3.22, -2.18, 2.07], "Ga28": [1.37, 2.13, -4.11]}}, "change of HSE06's formation energy in a cell of twice the area, eV": -0.06, "higher_forms_without_the_electronic_search": {"HSE06": [{"eV_higher": 0.04, "net_spin_moment_mu_B": 0, "new_bonds_angstrom": {"In40–Ga52": 2.99, "Ga50–In61": 2.92}}, {"eV_higher": 0.09, "net_spin_moment_mu_B": 0, "new_bonds_angstrom": {"In40–In61": 2.95, "Ga50–In61": 2.8}, "broken_bonds_angstrom": {"In61–As70": 3.06}}], "r²SCAN": [{"eV_higher": 0.06, "net_spin_moment_mu_B": 0, "new_bonds_angstrom": {"In40–In61": 2.95, "Ga50–In61": 2.82}, "broken_bonds_angstrom": {"In61–As70": 3.03}}, {"eV_higher": 0.18, "net_spin_moment_mu_B": 0, "new_bonds_angstrom": {"In40–Ga52": 2.82, "In40–In61": 2.95}, "broken_bonds_angstrom": {"In40–As45": 3.04}}, {"eV_higher": 0.35, "net_spin_moment_mu_B": 0, "new_bonds_angstrom": {"In40–In61": 3.04, "Ga50–Ga52": 2.71, "H110–Al204": 1.93}, "broken_bonds_angstrom": {"As49–Ga50": 3.57}}]}}, {"charge": "−2", "formation_energy_eV": {"HSE06": 4.71, "HISS": 5.62, "r²SCAN": 4.16}, "in_HSE06": {"net_spin_moment_mu_B": 1, "atoms": [{"atom": "Ga50", "bonds_angstrom": {"As49": 2.465, "As39": 2.512, "As62": 2.588, "In40": 2.732}, "bond_angles_degrees": [102.3, 103.1, 103.1, 109.4, 111.5, 126.5], "iao_charge": -0.05, "iao_charge_in_the_clean_stack": 0.11}, {"atom": "Ga52", "bonds_angstrom": {"As54": 2.462, "As41": 2.52, "As64": 2.561, "In40": 2.844}, "bond_angles_degrees": [99.8, 101.5, 104.3, 108.2, 112.8, 128.2], "iao_charge": -0.02, "iao_charge_in_the_clean_stack": 0.1}, {"atom": "In40", "bonds_angstrom": {"Ga50": 2.732, "As25": 2.843, "Ga52": 2.844, "In61": 3.008}, "bond_angles_degrees": [82.4, 88.0, 94.4, 99.8, 100.9, 170.6], "iao_charge": 0.04, "iao_charge_in_the_clean_stack": 0.24}, {"atom": "In61", "bonds_angstrom": {"As70": 2.634, "As68": 2.658, "As73": 2.708, "In40": 3.008}, "bond_angles_degrees": [103.2, 105.3, 105.7, 107.1, 110.5, 123.2], "iao_charge": 0.17, "iao_charge_in_the_clean_stack": 0.24}, {"atom": "As45", "bonds_angstrom": {"Ga56": 2.471, "Ga34": 2.506, "In37": 2.617}, "bond_angles_degrees": [100.0, 104.1, 105.5], "iao_charge": -0.18, "iao_charge_in_the_clean_stack": -0.17}, {"atom": "As47", "bonds_angstrom": {"Ga58": 2.461, "Ga36": 2.472, "In42": 2.612}, "bond_angles_degrees": [99.7, 103.7, 103.9], "iao_charge": -0.21, "iao_charge_in_the_clean_stack": -0.17}], "distances_across_the_defect_angstrom": {"Ga50–In40": 2.73, "Ga52–In40": 2.84, "In40–In61": 3.01, "Ga52–In61": 3.86, "Ga50–In61": 3.99, "Ga50–Ga52": 4.09}, "new_bonds_angstrom": {"In40–Ga50": 2.73, "In40–Ga52": 2.84, "In40–In61": 3.01, "H110–Al204": 1.91}, "broken_bonds_angstrom": {"In40–As45": 3.09, "In40–As47": 3.21}, "largest_move_of_a_host_atom_angstrom": {"within 5 Å": 1.43, "beyond": 1.12}, "hirshfeld_spins": {"In61": 0.19, "In40": 0.11, "Ga52": 0.11, "As68": 0.06}, "hyperfine_couplings_MHz": [{"atom": "In61", "isotope": "In-115", "isotropic": 1943.6, "principal_values": [1874.1, 1880.9, 2075.8]}, {"atom": "Ga52", "isotope": "Ga-69", "isotropic": 629.8, "principal_values": [601.8, 606.6, 681.1]}, {"atom": "In40", "isotope": "In-115", "isotropic": -272.5, "principal_values": [-319.0, -312.9, -185.7]}, {"atom": "As68", "isotope": "As-75", "isotropic": 99.7, "principal_values": [79.2, 82.6, 137.4]}], "localised_orbitals": [{"eV": 0.42, "spin": "up", "filling": 1.0, "share_on_the_near_atoms": 0.66, "largest_shares": {"Ga50": 0.14, "In40": 0.09, "As47": 0.07, "Ga52": 0.07}}, {"eV": 0.52, "spin": "down", "filling": 1.0, "share_on_the_near_atoms": 0.67, "largest_shares": {"Ga50": 0.15, "In40": 0.1, "Ga52": 0.08, "As47": 0.06}}, {"eV": 0.74, "spin": "up", "filling": 1.0, "share_on_the_near_atoms": 0.65, "largest_shares": {"In61": 0.15, "In40": 0.09, "Ga52": 0.09, "As68": 0.05}}, {"eV": 1.26, "spin": "down", "filling": 0.0, "share_on_the_near_atoms": 0.63, "largest_shares": {"In61": 0.16, "In40": 0.1, "Ga52": 0.1, "As68": 0.05}}], "included_correction_for_periodic_images_eV": 0.16, "near_atoms_angstrom": {"In40": [-0.61, 0.04, -1.01], "Ga50": [1.08, 2.02, -0.17], "Ga52": [1.06, -2.08, -0.11], "In61": [-1.66, -0.12, 1.8], "As62": [2.54, 1.98, 1.96], "As25": [-0.01, -0.03, -3.79], "As64": [2.59, -2.12, 1.95], "As45": [-2.98, 1.78, -1.94], "As73": [-0.06, -0.11, 3.99], "As41": [2.74, -2.13, -1.98], "As39": [2.77, 2.1, -2.02], "As47": [-3.02, -1.84, -1.99], "As49": [-0.08, 4.19, -0.02], "As54": [-0.09, -4.25, -0.05], "As68": [-3.25, 1.98, 2.1], "As70": [-3.3, -2.16, 2.06], "Ga28": [1.36, 2.04, -4.03], "In37": [-1.7, 4.06, -2.08], "In42": [-1.72, -4.11, -2.1], "Ga56": [-4.53, 2.02, -0.03], "Ga58": [-4.55, -2.13, -0.08], "Ga34": [-4.45, 1.99, -3.96], "Ga36": [-4.48, -2.11, -3.96]}}, "change of HSE06's formation energy in a cell of twice the area, eV": -0.11, "higher_forms_without_the_electronic_search": {"HSE06": [{"eV_higher": 0.07, "net_spin_moment_mu_B": 1, "new_bonds_angstrom": {"In40–In61": 2.99, "Ga50–In61": 2.73, "Ga52–In61": 2.85}, "broken_bonds_angstrom": {"In61–As68": 3.11, "In61–As70": 3.23}}], "r²SCAN": [{"eV_higher": 0.05, "net_spin_moment_mu_B": 1, "new_bonds_angstrom": {"In40–In61": 2.97, "Ga50–In61": 2.72, "Ga52–In61": 2.86}, "broken_bonds_angstrom": {"In61–As68": 3.12, "In61–As70": 3.24}}, {"eV_higher": 0.09, "net_spin_moment_mu_B": 1, "new_bonds_angstrom": {"In40–Ga50": 2.96, "In40–In61": 3.05, "Ga52–In61": 2.97, "H110–Al204": 1.89}}, {"eV_higher": 0.14, "net_spin_moment_mu_B": 1, "new_bonds_angstrom": {"In40–Ga52": 2.96, "In40–In61": 3.04, "Ga50–In61": 2.96}}, {"eV_higher": 0.69, "net_spin_moment_mu_B": 1, "new_bonds_angstrom": {"In40–Ga50": 2.68, "Ga50–Ga52": 2.42, "Ga50–In61": 2.68}, "broken_bonds_angstrom": {"As39–Ga50": 3.78, "As49–Ga50": 4.17, "Ga50–As62": 3.82}}]}}, {"charge": "−3", "formation_energy_eV": {"HSE06": 5.72, "HISS": 6.77, "r²SCAN": 4.94}, "in_HSE06": {"net_spin_moment_mu_B": 0, "atoms": [{"atom": "Ga50", "bonds_angstrom": {"As49": 2.47, "As39": 2.502, "As62": 2.57, "In40": 2.649}, "bond_angles_degrees": [103.8, 104.1, 105.8, 109.8, 113.3, 119.6], "iao_charge": -0.04, "iao_charge_in_the_clean_stack": 0.11}, {"atom": "Ga52", "bonds_angstrom": {"As54": 2.476, "As41": 2.491, "As64": 2.561, "In40": 2.646}, "bond_angles_degrees": [103.9, 104.2, 105.0, 110.5, 112.1, 120.7], "iao_charge": -0.05, "iao_charge_in_the_clean_stack": 0.1}, {"atom": "In40", "bonds_angstrom": {"Ga52": 2.646, "Ga50": 2.649, "In61": 2.816, "As25": 2.997}, "bond_angles_degrees": [95.2, 95.9, 98.5, 99.1, 102.8, 156.9], "iao_charge": 0.0, "iao_charge_in_the_clean_stack": 0.24}, {"atom": "In61", "bonds_angstrom": {"As68": 2.639, "As70": 2.64, "As73": 2.775, "In40": 2.816}, "bond_angles_degrees": [103.4, 104.1, 104.2, 114.0, 114.4, 115.3], "iao_charge": 0.1, "iao_charge_in_the_clean_stack": 0.24}, {"atom": "As45", "bonds_angstrom": {"Ga56": 2.472, "Ga34": 2.472, "In37": 2.615}, "bond_angles_degrees": [98.9, 103.6, 103.6], "iao_charge": -0.21, "iao_charge_in_the_clean_stack": -0.17}, {"atom": "As47", "bonds_angstrom": {"Ga36": 2.464, "Ga58": 2.464, "In42": 2.615}, "bond_angles_degrees": [99.4, 103.2, 103.6], "iao_charge": -0.21, "iao_charge_in_the_clean_stack": -0.17}], "distances_across_the_defect_angstrom": {"Ga52–In40": 2.65, "Ga50–In40": 2.65, "In40–In61": 2.82, "Ga50–In61": 4.04, "Ga52–In61": 4.06, "Ga50–Ga52": 4.14}, "new_bonds_angstrom": {"In40–Ga50": 2.65, "In40–Ga52": 2.65, "In40–In61": 2.82, "H110–Al204": 1.89}, "broken_bonds_angstrom": {"In40–As45": 3.43, "In40–As47": 3.42}, "largest_move_of_a_host_atom_angstrom": {"within 5 Å": 1.79, "beyond": 1.15}, "localised_orbitals": [{"eV": 0.6, "spin": "both", "filling": 1.0, "share_on_the_near_atoms": 0.65, "largest_shares": {"Ga50": 0.14, "In40": 0.11, "As47": 0.07, "Ga52": 0.06}}, {"eV": 0.85, "spin": "both", "filling": 1.0, "share_on_the_near_atoms": 0.65, "largest_shares": {"In61": 0.14, "In40": 0.12, "Ga52": 0.08, "As41": 0.05}}], "included_correction_for_periodic_images_eV": 0.36, "near_atoms_angstrom": {"In40": [-0.38, -0.06, -0.74], "Ga50": [1.16, 2.01, -0.16], "Ga52": [1.19, -2.12, -0.18], "In61": [-1.76, -0.06, 1.71], "As25": [-0.05, -0.03, -3.72], "As62": [2.57, 1.99, 1.99], "As64": [2.61, -2.14, 1.95], "As73": [-0.1, -0.11, 3.94], "As45": [-3.02, 1.74, -1.98], "As39": [2.79, 2.1, -2.05], "As47": [-3.03, -1.82, -1.99], "As41": [2.82, -2.19, -2.05], "As49": [-0.09, 4.14, -0.03], "As54": [-0.08, -4.25, -0.06], "As68": [-3.33, 2.02, 2.12], "As70": [-3.34, -2.15, 2.08], "Ga28": [1.34, 2.02, -4.03], "In37": [-1.73, 4.01, -2.09], "In42": [-1.73, -4.09, -2.1], "Ga56": [-4.55, 2.04, -0.06], "Ga58": [-4.56, -2.14, -0.08], "Ga34": [-4.49, 2.03, -3.94], "Ga36": [-4.49, -2.1, -3.96]}}, "change of HSE06's formation energy in a cell of twice the area, eV": -0.1, "higher_forms_without_the_electronic_search": {"HSE06": [{"eV_higher": 0.08, "net_spin_moment_mu_B": 0, "new_bonds_angstrom": {"In40–In61": 2.81, "Ga50–In61": 2.64, "Ga52–In61": 2.64}, "broken_bonds_angstrom": {"In61–As68": 3.49, "In61–As70": 3.46}}], "r²SCAN": [{"eV_higher": 0.06, "net_spin_moment_mu_B": 0, "new_bonds_angstrom": {"In40–In61": 2.81, "Ga50–In61": 2.64, "Ga52–In61": 2.64}, "broken_bonds_angstrom": {"In61–As68": 3.51, "In61–As70": 3.48}}, {"eV_higher": 0.1, "net_spin_moment_mu_B": 0, "new_bonds_angstrom": {"In40–Ga50": 2.65, "In40–Ga52": 2.64, "In40–In61": 2.81}, "broken_bonds_angstrom": {"In40–As45": 3.45, "In40–As47": 3.45, "Al234–O245": 2.51}}, {"eV_higher": 0.41, "net_spin_moment_mu_B": 0, "new_bonds_angstrom": {"In40–Ga50": 2.56, "Ga50–Ga52": 2.4, "Ga50–In61": 2.56}, "broken_bonds_angstrom": {"As39–Ga50": 3.94, "As49–Ga50": 4.21, "Ga50–As62": 3.99}}]}}], "charges_tried_and_not_held": {"HSE06": {"−4": "the charge or a change of bonds went elsewhere in the stack"}, "r²SCAN": {"+2": "the charge or a change of bonds went elsewhere in the stack", "−4": "the charge or a change of bonds went elsewhere in the stack"}}, "agreement_of_the_functionals": {"formation_energies_of_one_sign": "7 of 7"}, "run_times": ["r²SCAN relaxation in our DFT code (262 atoms): 150 s on 16 vCPUs (AMD EPYC).", "search of the defect's forms with the learned potential PET-MAD, 2 runs (261 atoms): 354 to 398 s each on 16 vCPUs (AMD EPYC).", "r²SCAN single point with a search for lower states in our DFT code (262 atoms): 126 s on 32 vCPUs (AMD EPYC).", "r²SCAN rough single points on the proposed forms in our DFT code, 4 runs (261 atoms): 65 to 267 s each on 16 vCPUs (AMD EPYC 9755, Intel Xeon 6975P-C).", "r²SCAN relaxation in our DFT code, 66 runs (261 to 262 atoms): 14 to 76 s each on one H100.", "relaxations with a learned potential, and not DFT, 12 runs (261 atoms): 7 to 17 s each on one shared H100.", "r²SCAN single point with a search for lower states in our DFT code, 6 runs (261 atoms): 17 to 26 s each on one H100.", "HSE06 relaxation in our DFT code, 2 runs (262 to 524 atoms): 30 to 64 s each on one H200.", "HSE06 single point with a search for lower states in our DFT code (262 atoms): 59 s on one H200.", "HSE06 relaxation in our DFT code, 19 runs (261 to 523 atoms): 22 to 174 s each on one H100.", "HSE06 single point with a search for lower states in our DFT code, 18 runs (261 atoms): 53 to 160 s each on one H100.", "HISS single point with a search for lower states in our DFT code, 8 runs (261 to 262 atoms): 70 to 111 s each on one H100.", "TASK single point with a search for lower states in our DFT code, 7 runs (261 atoms): 18 to 24 s each on one H100.", "TASK single point with a search for lower states in our DFT code (262 atoms): 118 s on 32 vCPUs (AMD EPYC)."]}